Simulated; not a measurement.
{"what": "Modifying a surface, as before an etch: added I, on bare W(110)", "coverage": "9 I atoms in the cell, which is 10.6 per nm², or 3/4 for each (1×1) cell of the unreconstructed face", "series": "The coverage changes, through 1, 3, 4, 6 and 9 in the cell.", "method": "Plane-wave PAW DFT in our DFT code, with a smooth cutoff centred on 570 eV, a shifted 4×4 mesh, a dipole correction, and Gaussian smearing of 0.2 eV, extrapolated to zero. Slabs and gases were relaxed in r²SCAN+rVV10. RPBE and rev-vdW-DF2 are single points on the r²SCAN+rVV10 structures and lattice, and of those only rev-vdW-DF2 has dispersion. The cell keeps the untreated lattice, so a modified layer can be strained. Energies have no zero-point, thermal or spin–orbit terms, and none is a barrier. Each slab's energy had a search for lower electronic states, spin-polarised ones included. Each gas is the lowest of a few shapes, in each functional's own lowest spin, which needn't be the measured ground state.", "starting_surface": "W₆₀, over 84.8 Å². The slab was cut from the bulk crystal, with 5 atomic layers. The lowest 2 are held at the bulk's places.", "search": "Basin hopping with short anneals, on the learned potentials PET-MAD-XS and PET-MAD-S (1.6), which have no spin, tried 9,096 structures, with the added atoms on the surface, in its bonds and beneath it. From the lowest, 200 more were tried on another learned potential. In at least one round the lowest there didn't count, as part of its layer had come off or stood too high. The lowest structures at a lower coverage (repeated at other sites) and with other added elements were also tried here, first on a learned potential. The surface's own atoms could move, but none was added or lost. A structure didn't count if a molecule had come off, if two like added atoms had bonded, if one lay among the held atoms, or if it stood over 6 Å above the starting top. DFT calculated 20 of them and relaxed 12, with PET-MAD-S choosing the optimiser's steps. DFT ranked them without spin, apart from the few that had a search for lower states, and then tried 17 of the others again with spin. The lowest in this cell needn't be the real surface's form, nor one that it can reach.", "known_errors": "This kind's check against measurements passed for structures, and missed for energies and levels. In r²SCAN+rVV10, 25 bond lengths of adatoms on metals, Si and Ge were off by a mean 1.3% (0.03 Å), and the commonest site was right in all 30 layers, though for I on Ni(100) the lowest structure was a rebuilt one, and not the measured overlayer. It overbound H, O, Cl and I on metals by a mean 12% of the bond to the free atom (0.41 eV in 14 cases, against a mark of 8%), and by 28% in the four with a halogen. On those 14, rev-vdW-DF2 erred by 12% and RPBE by 5%. They take the lowest calculated coverage, which can be below the measured one. In r²SCAN+rVV10, eight changes of a work function, ionisation energy or electron affinity were off by a mean 38% (0.51 eV, against a mark of 25%), and 11 of 12 measured signs were right. The largest error was 87% (2.6 eV), for O on diamond, where the search found a rebuilt layer that the real surface needn't have. Against nine measured enthalpies of reactions among main-group gases, the bare electronic energies were off by a mean 2% (0.16 eV) in r²SCAN+rVV10, 8% in RPBE, 5% in rev-vdW-DF2 and 2% in HSE06. Against four of tungsten's fluorides, which also lack spin–orbit coupling, r²SCAN+rVV10 overbound by a mean 7% (0.9 eV). Removal energies haven't been checked against measurements, and aren't etch rates. They can jump by several eV between coverages, with how well the hole heals. Of about 1,600 whose remaining atoms another calculation also reached, a fifth were over 10% lower with the rest in its lowest known form. RPBE's removal energies can be far below the others'. In one test each on Si, TiN and HfO₂, relaxing the slabs in RPBE at its own volume raised them by 1, 5 and 19% (up to 0.65 eV), which closed under a fifth of that difference. A second search, twice as hard and from another seed, ended over 0.05 eV a cell above or below the first in 3 of 78 plain overlayers, and in 33 of 76 rebuilt layers. Those 33 differed by a median 3% of the mean reaction energy (0.04 eV), and four by over 10%. On the same structures and one k-point, VASP differed from our DFT code by a mean 0.7% in both 173 reaction energies (0.01 eV) and 100 removal energies (0.03 eV). Lower structures can still have been missed. A rebuilt layer's shift of levels depends on the structure that its search ended in, which all the methods share. In 76 such layers a second search moved it by a mean 22% (0.24 eV) in r²SCAN+rVV10, and by up to 2 eV, with a change of sign. It moved 78 plain overlayers' shifts by a mean 4%, and seven of those by 0.05 to 0.5 eV.", "lowest_structure_in_r²SCAN+rVV10": "Back bonds broken in the cell: 5. Added atoms that lie beneath a neighbour: 0. Atoms other than H, N, O, S and halogens that lie over 1.2 Å from the starting places that they best match: 1 W (up to 4.3 Å; 1 lifted by over 1.5 Å, and at most 2.3). New bonds among the surface's own atoms: 2 W–W. Of the added I, 3 pairs lie only 3.21 to 3.33 Å apart, against 2.67 in I₂(g). That is beyond our limit for a bond, and they may be partly bonded or only crowded.", "reaction_energies_eV (negative is downhill)": [{"reaction": "1/2 I₂(g) → I(surface)", "mean_from_the_starting_surface": {"r²SCAN+rVV10": -1.46, "RPBE": -0.72, "rev-vdW-DF2": -1.34}, "methods_on_its_sign": "they agree", "mean_from_6_to_9_in_the_cell": {"r²SCAN+rVV10": 0.23, "RPBE": 0.75, "rev-vdW-DF2": 0.19}}, {"reaction": "I(g) → I(surface)", "mean_from_the_starting_surface": {"r²SCAN+rVV10": -2.5, "RPBE": -1.71, "rev-vdW-DF2": -2.46}, "methods_on_its_sign": "they agree"}, {"reaction": "HI(g) → I(surface) + 1/2 H₂(g)", "mean_from_the_starting_surface": {"r²SCAN+rVV10": -1.41, "RPBE": -0.68, "rev-vdW-DF2": -1.33}, "methods_on_its_sign": "they agree"}], "taking_off_an_atom": {"about": "The energy to take one atom of the surface into the gas, alone or with ligands from within 5 Å. PET-MAD-S ranked up to 12 unlike atoms that have enough within that reach, mostly with only their own and the nearest others, and DFT relaxed what the easiest of those left behind. That had no further search, so each value is an upper bound on its reaction's energy in this cell. A lone atom was taken from a modified site. Bonds and moves are net changes, since a like atom can drop into the hole. Only these products were tried.", "from_this_surface": [{"leaves_as": "WI₂(g)", "its_unpaired_electrons_in_r²SCAN+rVV10": 4, "energy_eV": {"r²SCAN+rVV10": 3.29, "RPBE": 1.85, "rev-vdW-DF2": 3.75}, "methods_on_the_sign": "they agree", "bonds_cut": {"W–W": 3, "W–I": 3}, "its_ligands": "It had 2 of its 2 ligands already.", "atoms_tried": 11, "largest_move_of_the_rest_Å": 0.98}, {"leaves_as": "WI₄(g)", "its_unpaired_electrons_in_r²SCAN+rVV10": 2, "energy_eV": {"r²SCAN+rVV10": 0.75, "RPBE": -1.76, "rev-vdW-DF2": 1.16}, "methods_on_the_sign": "they disagree, though the two with dispersion agree", "bonds_cut": {"W–W": 3, "W–I": 7}, "net_bonds_gained_by_the_rest": {"W–I": 3}, "its_ligands": "It had 4 of its 4 ligands, but by the net change it left 2 of those behind, and took 2 from other atoms.", "atoms_tried": 11, "largest_move_of_the_rest_Å": 2.52}, {"leaves_as": "WI₅(g)", "its_unpaired_electrons_in_r²SCAN+rVV10": 1, "energy_eV": {"r²SCAN+rVV10": 2.71, "RPBE": -0.64, "rev-vdW-DF2": 2.74}, "methods_on_the_sign": "they disagree, though the two with dispersion agree", "bonds_cut": {"W–W": 3, "W–I": 9}, "net_bonds_gained_by_the_rest": {"W–I": 1}, "its_ligands": "It had 5 of its 5 ligands, but by the net change it left 3 of those behind, and took 3 from other atoms.", "atoms_tried": 10, "largest_move_of_the_rest_Å": 2.37}], "from_the_starting_surface": [{"leaves_as": "W(g)", "its_unpaired_electrons_in_r²SCAN+rVV10": 6, "energy_eV": {"r²SCAN+rVV10": 10.45, "RPBE": 9.5, "rev-vdW-DF2": 10.59}, "methods_on_the_sign": "they agree", "bonds_cut": {"W–W": 6}, "atoms_tried": 1, "largest_move_of_the_rest_Å": 0.06}]}, "the_modified_layer": {"about": "All in r²SCAN+rVV10, as means over each group. For the surface's own atoms, two numbers are the values before and after the modification. Bonds are judged by distance. A back bond joins two of the starting surface's atoms, other than H and terminal groups, and counts as broken once it's 25% longer or another atom has gone into it. ICOHP (more negative for a stronger covalent bond, and not a bond energy) and the bond order ICOBI come from our DFT code's own, still provisional projection, and compare only between bonds of the same elements. Bader's charges are left out where their basins are in doubt. Löwdin's depend on the projection, and show only trends.", "added_atoms": [{"atoms": "3 I, bonded to 1 W", "height_over_those_Å": 2.45, "Bader_charge_e": -0.4, "Löwdin_charge_e": -0.25, "I–W": {"length_Å": 2.925, "range_Å": [2.76, 3.13], "ICOHP_eV": -2.09, "ICOBI": 0.47}}, {"atoms": "3 I, bonded to 3 W", "height_over_those_Å": 1.72, "Bader_charge_e": -0.3, "Löwdin_charge_e": 0.21, "I–W": {"length_Å": 2.829, "range_Å": [2.7, 3.0], "ICOHP_eV": -2.04, "ICOBI": 0.36}}, {"atoms": "3 I, bonded to 2 W", "height_over_those_Å": 1.81, "Bader_charge_e": -0.33, "Löwdin_charge_e": 0.06, "I–W": {"length_Å": 2.795, "range_Å": [2.66, 2.93], "ICOHP_eV": -2.32, "ICOBI": 0.42}}], "lowest_and_highest_added_atom_over_the_starting_top_Å": [1.14, 5.3], "mean_distance_to_the_nearest_like_added_atom_Å": {"I": 3.36}, "the_surface's_atoms": [{"atoms": "7 W, bonded to 1 I of the added atoms", "rise_Å": 0.02, "Bader_charge_e": [-0.07, 0.15], "change_of_Löwdin_charge_e": 0.03, "back_bonds_an_atom": {"before": 6.0, "kept": 5.9, "broken": 0.1, "new": {"W": 0.1}}, "kept_back_bonds": {"to": "W", "length_Å": [2.717, 2.724], "ICOHP_eV": [-2.6, -2.51], "ICOBI": [0.622, 0.58]}}, {"atoms": "3 W, bonded to 2 I of the added atoms", "rise_Å": 0.01, "Bader_charge_e": [-0.07, 0.19], "change_of_Löwdin_charge_e": -0.01, "back_bonds_an_atom": {"before": 6.0, "kept": 5.3, "broken": 0.7}, "kept_back_bonds": {"to": "W", "length_Å": [2.715, 2.737], "ICOHP_eV": [-2.6, -2.49], "ICOBI": [0.623, 0.585]}}, {"atoms": "1 lifted W, bonded to 5 I of the added atoms", "rise_Å": 2.32, "Bader_charge_e": [-0.07, 0.69], "change_of_Löwdin_charge_e": 0.1, "back_bonds_an_atom": {"before": 6.0, "kept": 1.0, "broken": 5.0, "new": {"W": 2.0}}, "kept_back_bonds": {"to": "W", "length_Å": [2.737, 2.883], "ICOHP_eV": [-2.57, -1.86], "ICOBI": [0.609, 0.503]}}], "broken_back_bonds_in_the_cell": 5}, "levels_eV": {"work_function_before_and_after": {"r²SCAN+rVV10": [4.93, 5.42], "RPBE": [4.64, 5.1], "rev-vdW-DF2": [5.0, 5.37]}, "its_change": {"r²SCAN+rVV10": 0.48, "RPBE": 0.46, "rev-vdW-DF2": 0.37}}, "other_structures": {"others_that_r²SCAN+rVV10_relaxed_to_within_0.01_to_0.2_eV_a_cell": 5, "some_with_other_sites_or_bonds (which needn't be the next lowest)": [{"r²SCAN+rVV10_energy_above_this_one_eV_a_cell": 0.23, "added_atoms": "4 I bonded to 3 W; 3 I bonded to 1 W; 1 I bonded to 2 W; 1 I bonded to 5 W. Broken bonds of the surface's own: 5. New ones: 1."}, {"r²SCAN+rVV10_energy_above_this_one_eV_a_cell": 0.26, "added_atoms": "5 I bonded to 3 W; 3 I bonded to 1 W; 1 I bonded to 4 W. Broken bonds of the surface's own: 5. New ones: 1."}]}, "structure": {"about": "Relaxed in r²SCAN+rVV10, in Cartesian Å, and without its 36 deepest atoms.", "cell": [[10.485, 0.0, 0.0], [-3.813, 8.088, 0.0], [0.0, 0.0, 28.0]], "added": ["I 5.94 7.92 16.17", "I -1.72 6.32 14.97", "I 1.57 1.58 13.71", "I 4.20 8.05 13.47", "I 5.15 1.64 13.43", "I 2.25 4.92 13.41", "I 5.95 4.90 13.29", "I -1.37 3.38 13.13", "I -0.10 7.08 12.01"], "others": ["W 6.82 7.49 13.19", "W 1.47 0.69 10.99", "W 7.20 3.42 10.97", "W 6.71 0.71 10.96", "W 7.58 6.14 10.94", "W 1.94 3.38 10.93", "W 5.24 7.41 10.92", "W -0.90 1.96 10.86", "W 2.35 6.08 10.84", "W 4.31 2.07 10.83", "W -0.50 4.67 10.82", "W 4.78 4.72 10.80", "W 8.10 1.35 8.73", "W 8.58 4.03 8.71", "W 5.72 2.70 8.71", "W 0.49 2.68 8.71", "W 5.25 0.01 8.71", "W 2.87 1.34 8.70", "W -1.43 6.75 8.70", "W -3.80 8.07 8.70", "W 6.18 5.38 8.70", "W 3.79 6.76 8.69", "W 0.95 5.41 8.68", "W 3.31 4.04 8.68"]}, "run_times": ["r²SCAN+rVV10 relaxation of the starting surface in our DFT code, with other functionals' single points (60 atoms): 1,754 s on 16 vCPUs (AMD EPYC).", "r²SCAN+rVV10 relaxations of a gas in our DFT code, with other functionals' single points, 8 runs (1 to 6 atoms): 29 to 1,222 s each on 8 vCPUs (AMD EPYC).", "relaxations with the treatment undone, on the learned potential PET-MAD-S (1.6): 19 s on 32 vCPUs (Intel Xeon).", "r²SCAN+rVV10 relaxations of the surfaces that products leave behind, in our DFT code, with other functionals' single points, 3 runs (59 to 66 atoms): 633 to 4,040 s each on 32 vCPUs (AMD EPYC, AMD EPYC 9755).", "basin hopping on the learned potentials PET-MAD-XS and PET-MAD-S (1.6), 2 runs (69 atoms): 1,247 to 1,287 s each on 16 vCPUs (AMD EPYC).", "random changes to structures, with no calculation: 5 s on 4 vCPUs (Intel Xeon).", "relaxations with a learned potential, and not DFT, 3 runs (69 atoms): 1 to 19 s each on one shared H100.", "r²SCAN+rVV10 relaxations of a coverage's candidates in our DFT code, with other functionals' single points, 2 runs (69 atoms): 7,530 to 19,406 s each on 32 vCPUs (AMD EPYC, Intel Xeon)."]}